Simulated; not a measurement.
{"formula": "YScAs", "space_group": "I4/mmm", "property": "orbital make-up of the electronic states", "method": {"name": "r²SCAN, with Löwdin's projections of the states", "program": "our DFT code", "known_error": "In our tests on 61 crystals, our DFT code and VASP agreed within 0.05 eV on a centre and 1 point on a share nine times in ten, but another choice of orbitals often changes a share by 10 to 60% of itself, and typically moves a centre by 0.1 eV, or by 0.3 for an early metal's d and 0.7 for a metal's p."}, "notes": ["Our DFT code projects the states on free atoms' orbitals, made orthogonal by Löwdin's method, and our own script averages over energy, so counts and shares are approximate.", "A shell's centre is the mean energy of the middle 80% of its filled states, over all its element's atoms, and its marks are the means around their 10% and 90% points. Its count includes its share of the bonds, so a formally empty shell has one too.", "Energies are from the Fermi level, and states are counted down to −17 eV. A shell may have gaps between its marks, so its centre is a mean and needn't be a level. Weight in a distant band can pull a mark far out, and the centre too.", "Densities of states are of both spins, and are converged to about 5%, except beside narrow peaks and in dips. Those at the Fermi level are averaged over about 0.1 eV, so beside a steep edge they take in its tail.", "The rest of the states lies in shells that aren't named, such as most elements' outer s, or in no orbital, as between the atoms. Most metals' empty p shells aren't projected on, so their neighbours' counts and shares take in part of that weight.", "The d shells of Y and Sc are wide enough to take in part of the neighbours' states, so their weight in the filled states and at the Fermi level can be too high.", "The remaining notes are on the crystal's structure and ground state.", "r²SCAN can give a metal moments that are too large, or that the real one lacks, and can choose the wrong order."], "caution": "The crystal's structure or ground state is in some doubt; see the notes after the results.", "structure": {"cell": {"a": 4.133, "c": 15.734}, "sites": [["Y", "4e", 0, 0, 0.1784], ["Sc", "4c", 0, 0.5, 0], ["As", "4e", 0, 0, 0.3711]], "relaxed_in": "r²SCAN", "starting_structure": "a calculated one from the Alexandria database"}, "values": {"filled_shells": {"Y 4d": {"electrons_per_atom": 2.1, "centre_eV": -2.23, "lower_mark_eV": null, "upper_mark_eV": -0.3}, "Sc 3d": {"electrons_per_atom": 2.0, "centre_eV": -1.52, "lower_mark_eV": -5.0, "upper_mark_eV": -0.2}, "As 4s": {"electrons_per_atom": 1.5, "centre_eV": -11.55, "lower_mark_eV": -11.9, "upper_mark_eV": -10.8}, "As 4p": {"electrons_per_atom": 4.0, "centre_eV": -3.6, "lower_mark_eV": -4.8, "upper_mark_eV": -2.6}}, "states_at_the_fermi_level_per_eV_per_atom": 0.87, "mean_states_per_eV_per_atom_in_ranges_from_the_fermi_level": {"−1.5 to 0 eV": 0.59, "−0.3 to 0 eV": 0.75, "0 to 0.3 eV": 0.86, "0 to 1.5 eV": 0.71}, "shares_at_the_fermi_level_percent": {"Y 4d": 46, "Sc 3d": 43, "As 4p": 2, "the rest": 9}, "states_at_the_fermi_level_per_eV_per_atom_of_its_element": {"Y 4d": 1.2, "Sc 3d": 1.12, "As 4s": 0.009, "As 4p": 0.063}}, "ground_state": {"method": "r²SCAN", "program": "our DFT code", "energy_above_hull_meV_per_atom": 47, "magnetic_order": "ferromagnetic"}, "notes_on_the_results": {"notes": ["Part of Y 4d lies far down, among the s bands, which pull its lower mark down to −7.2 eV, so that isn't given as a value.", "Within 1.5 eV of the Fermi level the density of states, per eV and atom and averaged over about 0.1 eV, is highest (0.97) at +0.10 eV. Within 1.5 eV of the Fermi level it is lowest (0.33) at −1.45 eV.", "The remaining notes are on the crystal's structure and ground state.", "Another structure of this formula, one from Alexandria in space group P4/nmm, lies 19 meV per atom below the crystal."]}, "run_times": {"this_property": ["Our DFT code, r²SCAN single point with density of states (6 atoms, 9×9×9 k-mesh, 17×17×17 k-mesh for the density of states, spin-polarised): 38 s on 16 vCPUs (AMD EPYC)."]}}